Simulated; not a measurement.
{"step": "Ni(CH2CHCH2)* → Ni(CH2CCH2)* + H*", "face": "δ-Ni₂Si(100)", "about": "Part of a network of reactions for the thermal atomic layer deposition of Ni2Si on itself. The slab was cut from the crystal at rev-vdW-DF2's lattice (a = 5.016, b = 3.715, c = 7.040 Å), and is 6.9 Å thick, with its lowest 44% of atoms held and Ni outermost. In rev-vdW-DF2 it had the lowest surface energy, by only 1 to 3%, of 57 endings of 9 low-index faces that aren't polar, each in its smallest cell, at chemical potentials midway between those of the film's equilibria with its two neighbouring solids. In rev-vdW-DF2's tests of this slab with Cl, CO and an adatom, a finer k-mesh than the energies' moved an energy of adsorption by up to 0.007 eV (0.5%), a wider cell (where the site was the same) by 0.009 eV (0.7%), and more held layers by 0.07 eV (5.0%), where the percentages are of those energies' mean size. The film is taken to be this form of the crystal, though it may grow in another, or be amorphous.", "method": "Plane-wave PAW DFT in our DFT code. rev-vdW-DF2 made the structures and vibrations, from starts that learned potentials proposed, and r²SCAN+rVV10, optB88-vdW and RPBE are single points on those structures. optB88-vdW is close kin to rev-vdW-DF2, so their agreement shows little, and RPBE has no dispersion, so it binds large fragments too weakly. A star marks what is adsorbed. Each fragment is alone in its cell on a clean face, where a film that grows is crowded and rough. Energies are electronic, with no zero-point energy unless they say so. The slab is Ni48Si24, with its lowest 32 atoms held, in a cell of 1.05 nm² by 22.5 Å, with a dipole correction. Its k-mesh is 2×2 shifted for structures and 3×3 for energies, which are extrapolated from a Gaussian smearing of 0.2 eV. Each energy had a search for lower electronic states. rev-vdW-DF2's also tested for a magnet, and the other methods have spin only where it found one. Wavenumbers are with the slab held still, so by the reduced mass the stretch of a bond to one of its atoms is too low, by up to about half where that atom is much the lighter. Reactants and products are each at their lowest found, and apart, from runs that aren't among those timed here. Atoms count as bonded within 1.22 times the sum of their covalent radii plus 0.1 Å, and hollows of different stacking aren't told apart.", "search": "The learned potential PET-MAD began 18 scans and 40 guesses with the bonds half made, and refined the lowest, which it also tried at 24 other places. Another learned potential climbed from 32 copies of the lowest tops. DFT tried 4 of the lowest paths, and a lower one may exist. Moves between sites and conformers are taken to be faster than the step. One calculator jumped between all these structures, which is the likely cause of any warning on its trajectory's energy.", "known_errors": ["Against 15 barriers of small molecules on Ru, Rh, Ir and NiAl, derived from measurements (three are those of functionals that match molecular beams, one of them RPBE), the mean absolute error was 0.41 eV (46% of the mean size) in rev-vdW-DF2, 0.50 (55%) in r²SCAN+rVV10, 0.35 (39%) in optB88-vdW and 0.16 (18%) in RPBE. On average rev-vdW-DF2 put the 7 from the gas 0.56 eV (77%) too low, the 5 splittings on the surface 0.29 eV (31%) too low and the 3 recombinations 0.28 eV (22%) too high. In rev-vdW-DF2, 29 differences between them of over 0.2 eV (0.87 on average) were 58% off, and 86% had the right sign. So rev-vdW-DF2 missed our pass mark (0.2 eV and 25%, with differences under 50% off and 85% right in sign). RPBE met it. Trends between faces are barely tested. No measured case had a halogen, a precursor or a large ligand, or was on Mo or a silicide.", "In all 26 whole reactions that were checked against tabulated enthalpies (of metal halides, carbonyls and RuO₄), all four methods put the way from the gaseous precursor to the film too far uphill, by a mean 1.6 to 1.9 eV a molecule (47% to 57% of the mean size). Their spread doesn't show this error, and how it's shared among the steps is unknown.", "A random 162 steps were searched again on PET-MAD alone, about three times as hard and from another seed. In rev-vdW-DF2 its top was over 0.1 eV lower (about 14% of a typical barrier) in 24, and that much higher in 11. Only 10 of the lower ones were converged saddles that lead to the products, and those were at most 0.5 eV lower.", "As a test of the program alone, VASP made r²SCAN+rVV10 single points on the same structures for 1099 steps of smaller fragments without spin. Its barriers differed from our DFT code's by a mean 0.004 eV (0.6% of their mean size), and by at most 0.03."], "outcome": "The top is a saddle that was converged on DFT's forces, with a negative curvature along its mode. DFT relaxations from its two sides gave the structures before and after it. Those could stop at 0.05 eV/Å, so either may be a shelf and no true minimum.", "top_above_the_reactants_eV": {"rev-vdW-DF2": 1.03, "r²SCAN+rVV10": 1.09, "optB88-vdW": 1.0, "RPBE": 1.07, "range": "0.09 eV, 9% of their mean size (0.09 eV without RPBE)"}, "reaction_energy_eV": {"rev-vdW-DF2": 0.65, "r²SCAN+rVV10": 0.66, "optB88-vdW": 0.75, "RPBE": 0.71, "range": "0.10 eV, 14% of their mean size (0.10 eV without RPBE)", "signs": "agree"}, "rates": {"about": "By transition-state theory, at kT/h over the highest in free energy of the top and the two sides, with no tunnelling, diffusion or count of equivalent paths. Where two fragments meet, a constant is per site, and is to be multiplied by both coverages. The adsorbate's atoms vibrate harmonically on a rigid slab, with imaginary modes and those under 50 cm⁻¹ raised to that, which understates the entropy of what is loosely bound.", "°C": [200, 300, 400], "forward": {"rev-vdW-DF2_zero_point_change_to_the_top_eV": -0.17, "rev-vdW-DF2_prefactor_over_the_top_at_300_°C_per_s": "8.6e+12", "log10_rate_constant_per_s": {"rev-vdW-DF2": [3.7, 5.4, 6.6], "r²SCAN+rVV10": [3.0, 4.8, 6.1], "optB88-vdW": [4.0, 5.6, 6.8], "RPBE": [3.2, 5.0, 6.3], "range": [1.0, 0.8, 0.7], "range_without_RPBE": [1.0, 0.8, 0.7]}}, "backward": {"rev-vdW-DF2_zero_point_change_to_the_top_eV": 0.0, "rev-vdW-DF2_prefactor_over_the_top_at_300_°C_per_s": "9.2e+12", "log10_rate_constant_per_s": {"rev-vdW-DF2": [8.9, 9.6, 10.2], "r²SCAN+rVV10": [8.3, 9.2, 9.8], "optB88-vdW": [10.2, 10.7, 11.1], "RPBE": [9.1, 9.8, 10.3], "range": [1.9, 1.5, 1.3], "range_without_RPBE": [1.9, 1.5, 1.3]}}}, "in_rev-vdW-DF2": {"apart": {"Ni(CH2CHCH2)*": "Ni to 3 Ni and 2 Si; C to 1 Ni (×3)", "Ni(CH2CCH2)*": "Ni to 4 Ni and 2 Si; C to 1 Ni (×3); H to 1 Ni", "H*": "H to 2 Ni"}, "along_the_path": {"before": {"eV_against_the_top_on_the_structures_mesh": -0.88, "parting_C5–H6_Å": 1.14, "bonded": "Ni to 4 Ni and 2 Si; C to 1 Ni (×2)"}, "top": {"eV_against_the_top_on_the_structures_mesh": 0.0, "parting_C5–H6_Å": 2.46, "bonded": "Ni to 2 Ni and 2 Si; C to 1 Ni (×3)"}, "after": {"eV_against_the_top_on_the_structures_mesh": -0.27, "parting_C5–H6_Å": 3.01, "bonded": "Ni to 3 Ni and 2 Si; C to 1 Ni (×2); H to 1 Ni"}}, "at_the_top": {"bonds_to_the_slab_Å": {"Ni1–Si(s)": [2.22, 2.35], "Ni1–Ni(s)": [2.51, 2.66], "C2–Ni(s)": [2.0], "C5–Ni(s)": [2.25], "C7–Ni(s)": [2.06]}, "own_bonds_Å": {"C2–H3": 1.1, "C2–H4": 1.1, "Ni1–C5": 1.9, "C2–C5": 1.47, "Ni1–H6": 1.5, "C5–C7": 1.4, "C7–H8": 1.09, "C7–H9": 1.1}, "bader_charge_e": -0.45, "bader_charges_e": {"Ni1": 0.07, "C2": -0.15, "H3": 0.04, "H4": 0.02, "C5": -0.21, "H6": -0.15, "C7": -0.14, "H8": 0.05, "H9": 0.03}, "work_function_eV": {"clean": 4.95, "with_it": 4.85}, "d_band_centre_of_the_bonded_atoms_when_clean_eV": -1.56, "largest_move_of_a_slab_atom_Å": 0.26, "wavenumbers_cm-1": "270i 82 100 152 191 219 252 331 379 431 443 551 555 680 840 915 917 974 1114 1290 1385 1433 1819 2926 2992 3006 3084", "structure_Å": "Ni1 0.00 0.00 0.55; C2 0.79 2.28 1.91; H3 -0.16 2.38 2.44; H4 1.57 2.94 2.33; C5 1.21 0.89 1.71; H6 -0.14 -1.16 1.48; C7 2.44 0.38 2.13; H8 2.59 -0.70 2.21; H9 3.09 0.99 2.76; Ni(s) -0.84 -0.73 -1.87; Ni(s) 0.88 1.10 -1.53; Si(s) -1.38 1.44 -0.70; Si(s) 1.38 -1.14 -0.77; Ni(s) 0.27 2.91 0.08; Ni(s) 2.74 0.58 0.10"}}, "run_times": ["a search for a fragment's poses with the learned potential PET-MAD (81 atoms): 751 s on 16 vCPUs (AMD EPYC).", "a search for a step's saddles with the learned potential PET-MAD (81 atoms): 1,116 s on 16 vCPUs (AMD EPYC).", "rev-vdW-DF2 search for a saddle and its ends in our DFT code, with the learned potential PET-MAD choosing the steps, 2 runs (81 atoms): 555 to 586 s each on 16 vCPUs (AMD EPYC).", "rev-vdW-DF2 relaxation of a slab in our DFT code (72 atoms): 23 s on 16 vCPUs (AMD EPYC).", "rev-vdW-DF2 single point on a slab in our DFT code, with a search for lower electronic states, 3 runs (72 to 81 atoms): 21 to 292 s each on 16 vCPUs (AMD EPYC).", "r²SCAN+rVV10 single point on a slab in our DFT code, with a search for lower electronic states, 2 runs (72 to 81 atoms): 89 to 192 s each on 16 vCPUs (AMD EPYC).", "optB88-vdW single point on a slab in our DFT code, with a search for lower electronic states, 2 runs (72 to 81 atoms): 32 to 45 s each on 16 vCPUs (AMD EPYC).", "RPBE single point on a slab in our DFT code, with a search for lower electronic states, 2 runs (72 to 81 atoms): 26 to 36 s each on 16 vCPUs (AMD EPYC).", "searches for saddles and their ends with a learned potential, and not DFT (81 atoms): 30 s on one shared H100.", "rev-vdW-DF2 force constants of an adsorbate by finite differences in our DFT code, 2 runs (81 atoms): 248 to 569 s each on 16 vCPUs (AMD EPYC)."]}